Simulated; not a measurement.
{"formula": "Ni2TiSn", "space_group": "Fm-3m", "property": "Mössbauer parameters", "of": {"nucleus": "119Sn"}, "method": {"name": "r²SCAN", "program": "dft", "known_error": "In our tests its isomer shifts missed 27 measured ones by 0.12 mm/s on average, and its splittings were typically a quarter off, and too large for tin(II)."}, "notes": ["The parameters are for atoms at rest. Velocities are for the γ ray of 23.87 keV.", "The isomer shift is against CaSnO₃ or SnO₂, from the density at the nucleus by a straight line that is fitted to the measured shifts of 27 sites. How well it ranks similar crystals hasn't been tested.", "The values leave out spin–orbit coupling."], "values": {"sites": {"Sn": {"isomer_shift_mm_per_s": 1.2, "quadrupole_splitting_mm_per_s": 0}}}, "structure": {"cell": {"a": 6.067}, "sites": [["Ni", "8c", 0.25, 0.25, 0.25], ["Ti", "4a", 0, 0, 0], ["Sn", "4b", 0.5, 0.5, 0.5]], "relaxed_in": "r²SCAN", "starting_structure": "a measured one from the Crystallography Open Database"}, "ground_state": {"method": "r²SCAN", "program": "dft", "energy_above_hull_meV_per_atom": 56, "magnetic_order": "none"}, "notes_on_the_results": {"notes": ["By Löwdin's projections, Sn's valence shell holds 1.36 s and 3.41 p electrons. These counts move charge from anions to cations, so they compare only between sites with like neighbours, and to about 0.03 electron. In a few test crystals an s electron was worth about +3.6 mm/s of shift, and a p electron −0.4."]}, "run_times": {"this_property": ["r²SCAN single point with electric field gradients, 2 runs (4 atoms): 12 s (19×19×19 k-mesh) and 22 s (26×26×26 k-mesh) on 4 vCPUs (AMD EPYC).", "r²SCAN single point (4 atoms, 16×16×16 k-mesh): 8 s on 4 vCPUs (AMD EPYC).", "Together these used 2.8 vCPU-minutes."]}}